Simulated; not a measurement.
{"material": "amorphous SiO₂/largely crystalline HfO₂ with an oxide layer of 50% Ba and 50% Rb", "family": "dipole layers between amorphous silica and largely crystalline hafnia", "design": {"dopant": "Ba", "codopant": "Rb", "share": 50}, "added_cations_1e14_per_cm2": {"Ba": 3.63, "Rb": 3.63}, "method": "Learned potentials made this structure. NEP89 quenched the two films, and PET-MAD relaxed them, and then, with every mass set to 25 u, melted the middle of the stack at 5000 K, held it at 3200 K for 4.5 ps, cooled it to 1400 K in 9 ps and then to 100 K, and relaxed it. r²SCAN at 500 eV (PAW, Γ point, dipole correction) then relaxed it for up to 12 steps, towards 0.12 eV/Å. Atoms tagged 0 stayed where the potentials put them, and those tagged 2 moved as one body. The undoped stacks' and crystalline oxides' values were calculated beforehand in the DFT code, with the same PAW files. A threshold shift is the vacuum step of a blank, which is the same stack with a layer of HfO₂, less this stack's.", "check_against_measurements": "This method missed its check: for six elements, differences between mean shifts were 0.32 V off, where 0.25 was allowed and predicting no change gives 0.44. That supports a large change's direction, and not its size. The other quantities are unchecked. No measured shift was compared for Ba. No measured shift was compared for Rb.", "limits": "There is no silicon channel, gate metal or fixed charge, and the layer was put at the interface by hand. The potentials have no explicit long-range electrostatics. PET-MAD's energies favour large dipoles more than r²SCAN's do, so it probably exaggerates differences between layers. The slab's free faces can set its gap. The melt's height is fixed by an assumed volume for each oxide, which the added thickness mostly repeats.", "note": "This is one small glass. Its step scatters from glass to glass by 0.6 to 1.2 V, depending on the layer, so only the mean of many is a prediction. A state's shares are as the DFT code divides it among the atoms, and another division would give other shares.", "zero_of_the_shifts": "The blank only adds HfO₂ to HfO₂, which should shift nothing, yet its vacuum step lies 0.26 ± 0.05 V from that of the stack with no layer, for an unknown cause. So the zero of these shifts is unsure by about that much, and those from the blank were mostly more negative than the measured ones.", "threshold_shift_of_all_cells_V": {"mean": -1.64, "standard_error": 0.106, "cells": 126, "mean_from_the_stack_with_no_layer": -1.378}, "r2SCAN": {"vacuum_step_hafnia_less_silica_eV": 0.146, "slab_gap_eV": 3.925, "highest_filled_state_shares": {"O": 0.94, "Si": 0.03, "Hf": 0.02, "Rb": 0.0, "Ba": 0.01}, "lowest_empty_state_shares": {"O": 0.66, "Si": 0.21, "Hf": 0.02, "Rb": 0.06, "Ba": 0.06}, "threshold_shift_V": -1.484, "largest_force_left_eV_per_angstrom": 0.42, "dopants": {"Ba": {"effective_coordination_number": 4.29, "oxygen_bond_angstrom": 2.646, "share_of_its_oxygens_on_Si": 0.71, "share_of_its_oxygens_on_Hf": 0.29}, "Rb": {"effective_coordination_number": 5.6, "oxygen_bond_angstrom": 2.943, "share_of_its_oxygens_on_Si": 0.52, "share_of_its_oxygens_on_Hf": 0.57}}, "Si_O_Si_bridges": 44, "oxygens_on_one_Si": 9, "O_O_bonds": 0}, "structure_from_the_learned_potentials": {"cell_angstrom": [10.5, 10.5, 30.0], "elements": "O Si O O O O Si O O O Si O O O Si O O Si O Si O Si O O O Si O Si Si O Si Si O O O O Si O O O O O Si O O O O O Si Si Si Si O O O O O O O O Si O O Si Si Si O O Si O Si O Hf O O O Hf Hf Hf O O O Hf Hf O O O Hf Hf O O Hf O O O O Hf O O Hf Hf Hf O O O O O O Hf O Hf O O O O O Hf O Hf Hf O Hf O Hf O O O O O O Hf O Hf O O O O O Hf Hf O O O O O Rb O O Ba O Ba Rb O Rb O Rb Ba Ba", "tags": "10101111011001011011101010001011110111000010000100101010010000010110110022222221112212211212111112211222112221112121212121212121221122121211121111111111111111", "positions_angstrom": [[4.982, 10.301, 13.356], [9.276, 6.598, 8.997], [1.647, 8.894, 10.854], [2.996, 5.014, 5.28], [9.572, 2.759, 13.105], [4.26, 8.684, 11.414], [9.652, 7.678, 14.161], [6.804, 8.575, 12.417], [1.563, 6.036, 7.011], [8.827, 6.334, 10.518], [0.613, 3.07, 12.582], [9.256, 2.443, 7.565], [2.486, 1.594, 9.005], [7.108, 2.346, 13.892], [8.118, 1.306, 7.454], [6.09, 0.045, 10.845], [4.409, 4.363, 12.268], [5.619, 5.34, 8.551], [3.113, 0.457, 11.719], [3.05, 9.612, 10.699], [10.48, 4.682, 11.816], [3.418, 9.474, 7.534], [8.658, 7.61, 15.484], [8.483, 7.932, 8.479], [3.776, 4.735, 14.741], [4.455, 5.193, 5.983], [5.246, 6.572, 5.621], [1.819, 4.564, 6.348], [3.461, 3.808, 13.497], [4.248, 5.209, 7.641], [1.344, 1.105, 15.06], [1.736, 2.82, 9.805], [2.683, 0.149, 14.579], [0.673, 7.21, 14.367], [0.328, 7.123, 8.944], [7.818, 4.4, 12.124], [5.585, 9.476, 12.031], [3.002, 3.814, 10.167], [0.644, 3.569, 8.852], [4.739, 2.2, 7.697], [10.146, 8.079, 6.57], [4.772, 8.794, 6.959], [9.064, 5.434, 11.904], [6.522, 4.073, 8.032], [7.016, 1.912, 6.42], [3.622, 9.763, 9.137], [6.17, 6.789, 8.079], [5.442, 2.589, 10.465], [5.922, 2.996, 6.941], [5.887, 7.631, 6.706], [6.634, 1.484, 10.349], [8.675, 8.676, 7.053], [1.918, 4.069, 13.034], [8.685, 10.321, 7.102], [0.965, 2.353, 11.129], [0.257, 4.085, 6.245], [2.465, 3.141, 6.869], [9.007, 6.552, 13.068], [2.119, 8.528, 7.388], [7.323, 1.287, 8.868], [10.026, 3.853, 7.698], [3.101, 0.407, 6.801], [5.366, 3.873, 5.681], [4.528, 3.896, 10.733], [0.922, 7.451, 7.45], [8.002, 2.834, 12.703], [7.869, 1.879, 11.33], [9.201, 5.213, 8.098], [3.576, 0.666, 13.287], [5.266, 5.205, 10.093], [3.167, 1.871, 7.549], [7.318, 8.254, 6.216], [9.832, 2.39, 23.19], [8.477, 9.394, 24.651], [3.226, 5.89, 24.66], [8.476, 5.889, 24.652], [9.844, 5.889, 23.183], [7.175, 4.137, 24.289], [9.844, 9.391, 23.182], [9.787, 5.956, 21.078], [1.169, 1.873, 13.646], [7.66, 5.44, 19.25], [1.93, 7.64, 24.29], [7.181, 7.64, 24.282], [4.458, 5.852, 21.002], [8.418, 0.654, 22.7], [6.027, 2.392, 24.718], [0.311, 4.242, 20.632], [8.723, 7.574, 20.47], [3.168, 4.132, 22.709], [9.855, 1.288, 18.664], [1.922, 0.642, 24.297], [5.93, 6.16, 17.309], [4.456, 9.338, 21.04], [9.472, 9.135, 13.513], [9.152, 7.591, 18.543], [3.125, 0.349, 20.488], [0.774, 2.39, 24.72], [5.697, 4.138, 22.905], [1.236, 2.289, 18.271], [3.393, 4.039, 20.302], [4.592, 5.89, 23.188], [0.448, 4.138, 22.907], [6.036, 5.895, 24.71], [1.966, 9.136, 20.449], [1.783, 2.813, 20.472], [3.181, 7.642, 22.706], [5.696, 0.644, 22.906], [4.58, 2.391, 23.197], [5.192, 4.015, 19.236], [8.927, 0.906, 20.365], [7.718, 2.662, 20.109], [6.038, 9.389, 24.712], [2.126, 0.697, 18.822], [5.707, 7.642, 22.894], [6.736, 7.672, 20.156], [7.175, 0.643, 24.289], [4.655, 0.445, 18.944], [4.592, 9.392, 23.19], [7.866, 6.902, 17.186], [3.218, 2.393, 24.678], [5.72, 6.002, 19.283], [8.419, 4.131, 22.701], [5.982, 2.001, 19.506], [0.785, 5.894, 24.714], [9.459, 9.405, 20.933], [3.226, 9.393, 24.662], [9.928, 2.468, 21.176], [0.448, 0.644, 22.906], [3.167, 0.654, 22.711], [8.27, 3.794, 18.309], [4.398, 2.226, 20.953], [1.923, 4.137, 24.296], [8.468, 2.392, 24.669], [4.249, 7.628, 19.008], [0.459, 7.641, 22.897], [10.299, 3.918, 18.728], [8.432, 7.642, 22.696], [5.789, 9.239, 19.188], [3.0, 7.498, 20.624], [6.795, 2.488, 17.682], [0.784, 9.387, 24.713], [2.73, 3.732, 18.362], [1.945, 5.634, 20.422], [7.065, 0.19, 19.853], [4.175, 8.266, 16.072], [1.8, 2.166, 16.268], [6.64, 8.784, 17.472], [9.027, 9.453, 11.221], [3.89, 2.238, 13.643], [1.926, 6.727, 12.181], [6.27, 6.064, 13.783], [8.49, 5.004, 16.753], [0.749, 4.957, 15.906], [0.121, 0.295, 15.649], [0.666, 9.163, 17.794], [4.517, 3.197, 16.559], [8.177, 0.245, 15.247]]}, "structure_after_r2SCAN": {"cell_angstrom": [10.5, 10.5, 30.0], "elements": "O Si O O O O Si O O O Si O O O Si O O Si O Si O Si O O O Si O Si Si O Si Si O O O O Si O O O O O Si O O O O O Si Si Si Si O O O O O O O O Si O O Si Si Si O O Si O Si O Hf O O O Hf Hf Hf O O O Hf Hf O O O Hf Hf O O Hf O O O O Hf O O Hf Hf Hf O O O O O O Hf O Hf O O O O O Hf O Hf Hf O Hf O Hf O O O O O O Hf O Hf O O O O O Hf Hf O O O O O Rb O O Ba O Ba Rb O Rb O Rb Ba Ba", "tags": "10101111011001011011101010001011110111000010000100101010010000010110110022222221112212211212111112211222112221112121212121212121221122121211121111111111111111", "positions_angstrom": [[5.243, 10.202, 13.277], [9.276, 6.598, 8.997], [1.856, 8.707, 10.904], [2.996, 5.014, 5.28], [9.699, 2.691, 13.104], [4.526, 8.607, 11.327], [10.246, 7.562, 14.085], [7.114, 8.57, 12.287], [1.563, 6.036, 7.011], [8.862, 6.224, 10.478], [0.755, 2.869, 12.607], [9.256, 2.443, 7.565], [2.486, 1.594, 9.005], [7.18, 2.586, 13.939], [8.118, 1.306, 7.454], [6.211, 0.07, 10.821], [4.408, 4.316, 12.256], [5.619, 5.34, 8.551], [3.295, 0.338, 11.66], [3.229, 9.477, 10.709], [10.704, 4.536, 11.687], [3.418, 9.474, 7.534], [9.231, 7.168, 15.298], [8.483, 7.932, 8.479], [4.048, 4.536, 14.767], [4.455, 5.193, 5.983], [5.246, 6.572, 5.621], [1.819, 4.564, 6.348], [3.605, 3.65, 13.548], [4.248, 5.209, 7.641], [1.621, 0.871, 14.944], [1.744, 2.816, 9.799], [2.938, -0.055, 14.425], [1.261, 7.112, 14.326], [0.328, 7.123, 8.944], [8.087, 4.532, 12.286], [5.848, 9.419, 11.932], [3.005, 3.825, 10.146], [0.644, 3.569, 8.852], [4.739, 2.2, 7.697], [10.146, 8.079, 6.57], [4.772, 8.794, 6.959], [9.373, 5.41, 11.828], [6.522, 4.073, 8.032], [7.016, 1.912, 6.42], [3.622, 9.763, 9.137], [6.17, 6.789, 8.079], [5.444, 2.572, 10.43], [5.922, 2.996, 6.941], [5.887, 7.631, 6.706], [6.7, 1.526, 10.369], [8.675, 8.676, 7.053], [2.018, 3.838, 13.17], [8.685, 10.321, 7.102], [1.057, 2.221, 11.11], [0.257, 4.085, 6.245], [2.465, 3.141, 6.869], [9.695, 6.682, 12.754], [2.119, 8.528, 7.388], [7.323, 1.287, 8.868], [10.026, 3.853, 7.698], [3.101, 0.407, 6.801], [5.366, 3.873, 5.681], [4.536, 3.867, 10.722], [0.922, 7.451, 7.45], [8.14, 2.931, 12.752], [7.879, 2.05, 11.349], [9.201, 5.213, 8.098], [3.826, 0.535, 13.186], [5.259, 5.197, 10.09], [3.167, 1.871, 7.549], [7.318, 8.254, 6.216], [10.79, 1.883, 22.917], [9.435, 8.887, 24.378], [4.185, 5.383, 24.388], [9.435, 5.382, 24.379], [10.803, 5.382, 22.911], [8.134, 3.63, 24.017], [10.803, 8.884, 22.909], [10.763, 5.458, 20.809], [1.235, 1.543, 13.523], [8.599, 4.871, 18.997], [2.888, 7.133, 24.018], [8.14, 7.134, 24.009], [5.405, 5.33, 20.756], [9.377, 0.147, 22.428], [6.985, 1.885, 24.446], [1.282, 3.746, 20.422], [9.7, 7.071, 20.213], [4.127, 3.625, 22.437], [10.676, 0.912, 18.438], [2.88, 0.135, 24.025], [6.796, 5.614, 17.107], [5.373, 8.856, 20.78], [9.93, 9.068, 13.631], [10.089, 7.02, 18.274], [4.025, -0.14, 20.162], [1.733, 1.883, 24.447], [6.656, 3.631, 22.633], [2.137, 1.877, 18.019], [4.341, 3.509, 20.022], [5.551, 5.383, 22.915], [1.407, 3.631, 22.634], [6.995, 5.388, 24.437], [2.918, 8.628, 20.092], [2.734, 2.272, 20.215], [4.139, 7.135, 22.433], [6.655, 0.137, 22.633], [5.538, 1.884, 22.924], [6.14, 3.495, 18.969], [9.804, 0.423, 20.142], [8.571, 2.16, 19.859], [6.996, 8.882, 24.439], [3.054, 0.225, 18.442], [6.666, 7.135, 22.621], [7.722, 7.143, 19.922], [8.134, 0.136, 24.016], [5.558, -0.115, 18.647], [5.55, 8.885, 22.917], [8.715, 6.313, 16.998], [4.176, 1.886, 24.406], [6.672, 5.465, 19.107], [9.378, 3.624, 22.429], [6.87, 1.474, 19.184], [1.744, 5.387, 24.442], [10.411, 8.913, 20.632], [4.184, 8.886, 24.389], [10.858, 1.976, 20.902], [1.407, 0.138, 22.634], [4.126, 0.147, 22.438], [9.256, 3.2, 18.088], [5.33, 1.688, 20.652], [2.882, 3.63, 24.024], [9.427, 1.885, 24.397], [5.22, 7.099, 18.802], [1.417, 7.134, 22.624], [11.256, 3.494, 18.514], [9.39, 7.135, 22.424], [6.709, 8.694, 19.004], [3.938, 6.988, 20.362], [7.745, 1.907, 17.379], [1.743, 8.88, 24.44], [3.686, 3.223, 18.094], [2.911, 5.116, 20.154], [7.972, -0.311, 19.586], [4.623, 9.069, 16.198], [2.184, 1.99, 16.013], [7.513, 8.317, 17.259], [9.54, 9.4, 11.361], [4.092, 2.1, 13.526], [2.218, 6.456, 12.11], [6.532, 6.274, 13.756], [9.348, 4.44, 16.531], [1.682, 4.99, 16.186], [0.559, 0.004, 15.714], [1.407, 8.763, 17.587], [5.77, 3.339, 16.167], [8.653, -0.206, 15.619]]}, "run_times": ["melt and quench of 2 cells with the learned potential PET-MAD, 64 runs (158 atoms): 2,030 to 7,822 s each on 4 vCPUs (AMD EPYC, Intel Xeon).", "r²SCAN relaxation, 126 runs (158 atoms): 132 to 1,208 s each on 16 vCPUs (AMD EPYC, Intel Xeon).", "HSE06 single point, 4 runs (158 atoms): 403 to 913 s each on 16 vCPUs (AMD EPYC, Intel Xeon)."]}